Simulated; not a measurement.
{"formula": "YTi2", "space_group": "Cmcm", "property": "plasma frequency and Fermi velocity", "method": {"name": "r²SCAN", "program": "The DFT code and BoltzTraP2 26.3.1", "known_error": "In our tests on 28 metals, its plasma frequencies missed the measured ones by 13% in the median and were mostly too high, most of all in the magnets Fe and FeSn, at 1.7 and 2.6 times the measured."}, "notes": ["BoltzTraP2 interpolated the bands from 1182 irreducible k-points. The sums over the Fermi surface are at 300 K, without spin–orbit coupling. The plasma frequency is Drude's, unscreened. All electrons are taken to have one mean free path λ, which isn't calculated. Correlations that make electrons heavier are left out.", "These are the figures of the magnetic order that is given, and can change much with that order.", "The remaining notes are on the crystal's structure and ground state.", "r²SCAN can give a metal moments that are too large, or that the real one lacks, and can choose the wrong order."], "values": {"plasma_frequency_eV": 2.18, "rms_fermi_velocity_1e5_m_per_s": 2.39, "resistivity_times_mean_free_path_1e-16_ohm_m2": 26.6, "lowest_plasma_frequency_eV": 1.6, "highest_plasma_frequency_eV": 2.74, "resistivity_times_mean_free_path_along_best_axis_1e-16_ohm_m2": 17.6, "resistivity_times_mean_free_path_along_worst_axis_1e-16_ohm_m2": 48.2}, "structure": {"cell": {"a": 10.768, "b": 5.184, "c": 4.85}, "sites": [["Y", "4c", 0, 0.2286, 0.25], ["Ti", "8g", 0.1976, 0.6914, 0.25]], "relaxed_in": "r²SCAN", "starting_structure": "a calculated one from the Open Quantum Materials Database"}, "ground_state": {"method": "r²SCAN", "program": "dft", "energy_above_hull_meV_per_atom": 144, "magnetic_order": "antiferromagnetic"}, "notes_on_the_results": {"notes": ["The plasma frequency is 2.74 eV along c, 2.05 along b and 1.60 along a, with a root mean square of 2.18. On their own k-mesh, these sums have 0.72 states per eV and atom at the Fermi level.", "The resistivity times λ is 17.6 × 10⁻¹⁶ Ω m² along c, 28.4 along b and 48.2 along a, with a harmonic mean of 26.6."]}, "run_times": {"this_property": ["r²SCAN single point with band energies, 5 runs (6 atoms, 640 k-points, spin-polarised): from 16 s (bands at 440 k-points) to 53 s (bands at 1,182 k-points) on 16 vCPUs, summing to 2.6 min.", "BoltzTraP2, band interpolation and Boltzmann transport, 3 runs (6 atoms, 14 bands): from 5 s (185 irreducible k-points) to 8 s (1,182 irreducible k-points) on 4 vCPUs (AMD EPYC), summing to 18 s.", "Together these used 44 vCPU-minutes."]}}